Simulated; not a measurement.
{"step": "W(CH3)3* → W(CH3)2* + CH3*", "face": "W(110)", "about": "Part of a network of reactions for the thermal atomic layer deposition of W on itself. The slab was cut from the crystal at rev-vdW-DF2's lattice (a = 3.172 Å), and is 6.7 Å thick, with its lowest 50% of atoms held. In rev-vdW-DF2's tests of this slab with Cl, CO and an adatom, a finer k-mesh than the energies' moved an energy of adsorption by up to 0.04 eV (2.1%), a wider cell (where the site was the same) by 0.010 eV (0.5%), and more held layers by 0.02 eV (0.8%), where the percentages are of those energies' mean size.", "method": "Plane-wave PAW DFT in our DFT code. rev-vdW-DF2 made the structures and vibrations, from starts that learned potentials proposed, and r²SCAN+rVV10, optB88-vdW and RPBE are single points on those structures. optB88-vdW is close kin to rev-vdW-DF2, so their agreement shows little, and RPBE has no dispersion, so it binds large fragments too weakly. A star marks what is adsorbed. Each fragment is alone in its cell on a clean face, where a film that grows is crowded and rough. Energies are electronic, with no zero-point energy unless they say so. The slab is W64, with its lowest 32 atoms held, in a cell of 1.14 nm² by 25 Å, with a dipole correction. Its k-mesh is 3×3 for structures and 3×3 for energies, which are extrapolated from a Gaussian smearing of 0.2 eV. Each energy had a search for lower electronic states. rev-vdW-DF2's also tested for a magnet, and the other methods have spin only where it found one. Wavenumbers are with the slab held still, so by the reduced mass the stretch of a bond to one of its atoms is too low, by up to about half where that atom is much the lighter. Reactants and products are each at their lowest found, and apart, from runs that aren't among those timed here. Atoms count as bonded within 1.22 times the sum of their covalent radii plus 0.1 Å, and hollows of different stacking aren't told apart.", "search": "The learned potential PET-MAD began 18 scans and 40 guesses with the bonds half made, and refined the lowest, which it also tried at 24 other places. Another learned potential climbed from 32 copies of the lowest tops. DFT tried 4 of the lowest paths, and a lower one may exist. Moves between sites and conformers are taken to be faster than the step. One calculator jumped between all these structures, which is the likely cause of any warning on its trajectory's energy.", "known_errors": ["Against 15 barriers of small molecules on Ru, Rh, Ir and NiAl, derived from measurements (three are those of functionals that match molecular beams, one of them RPBE), the mean absolute error was 0.41 eV (46% of the mean size) in rev-vdW-DF2, 0.50 (55%) in r²SCAN+rVV10, 0.35 (39%) in optB88-vdW and 0.16 (18%) in RPBE. On average rev-vdW-DF2 put the 7 from the gas 0.56 eV (77%) too low, the 5 splittings on the surface 0.29 eV (31%) too low and the 3 recombinations 0.28 eV (22%) too high. In rev-vdW-DF2, 29 differences between them of over 0.2 eV (0.87 on average) were 58% off, and 86% had the right sign. So rev-vdW-DF2 missed our pass mark (0.2 eV and 25%, with differences under 50% off and 85% right in sign). RPBE met it. Trends between faces are barely tested. No measured case had a halogen, a precursor or a large ligand, or was on Mo or a silicide.", "In all 26 whole reactions that were checked against tabulated enthalpies (of metal halides, carbonyls and RuO₄), all four methods put the way from the gaseous precursor to the film too far uphill, by a mean 1.6 to 1.9 eV a molecule (47% to 57% of the mean size). Their spread doesn't show this error, and how it's shared among the steps is unknown.", "A random 162 steps were searched again on PET-MAD alone, about three times as hard and from another seed. In rev-vdW-DF2 its top was over 0.1 eV lower (about 14% of a typical barrier) in 24, and that much higher in 11. Only 10 of the lower ones were converged saddles that lead to the products, and those were at most 0.5 eV lower.", "As a test of the program alone, VASP made r²SCAN+rVV10 single points on the same structures for 1099 steps of smaller fragments without spin. Its barriers differed from our DFT code's by a mean 0.004 eV (0.6% of their mean size), and by at most 0.03."], "outcome": "The top is a saddle that was converged on DFT's forces, with a negative curvature along its mode. DFT relaxations from its two sides gave the structures before and after it. Those could stop at 0.05 eV/Å, so either may be a shelf and no true minimum.", "top_above_the_reactants_eV": {"rev-vdW-DF2": 0.19, "r²SCAN+rVV10": 0.2, "optB88-vdW": 0.18, "RPBE": 0.22, "range": "0.04 eV, 20% of their mean size (0.02 eV without RPBE)"}, "reaction_energy_eV": {"rev-vdW-DF2": -0.95, "r²SCAN+rVV10": -1.1, "optB88-vdW": -0.83, "RPBE": -0.74, "range": "0.36 eV, 40% of their mean size (0.27 eV without RPBE)", "signs": "agree"}, "rates": {"about": "By transition-state theory, at kT/h over the highest in free energy of the top and the two sides, with no tunnelling, diffusion or count of equivalent paths. Where two fragments meet, a constant is per site, and is to be multiplied by both coverages. The adsorbate's atoms vibrate harmonically on a rigid slab, with imaginary modes and those under 50 cm⁻¹ raised to that, which understates the entropy of what is loosely bound.", "°C": [200, 300, 400], "forward": {"rev-vdW-DF2_zero_point_change_to_the_top_eV": -0.02, "rev-vdW-DF2_prefactor_over_the_top_at_300_°C_per_s": "3.9e+12", "log10_rate_constant_per_s": {"rev-vdW-DF2": [10.7, 11.0, 11.3], "r²SCAN+rVV10": [10.6, 10.9, 11.2], "optB88-vdW": [10.8, 11.1, 11.4], "RPBE": [10.4, 10.8, 11.1], "range": [0.4, 0.3, 0.3], "range_without_RPBE": [0.2, 0.2, 0.2]}}, "backward": {"rev-vdW-DF2_zero_point_change_to_the_top_eV": 0.05, "rev-vdW-DF2_prefactor_over_the_top_at_300_°C_per_s": "2.1e+13", "log10_rate_constant_per_s": {"rev-vdW-DF2": [0.6, 2.9, 4.5], "r²SCAN+rVV10": [-1.1, 1.4, 3.2], "optB88-vdW": [2.0, 4.0, 5.4], "RPBE": [2.6, 4.5, 5.8], "range": [3.7, 3.1, 2.6], "range_without_RPBE": [3.1, 2.6, 2.2]}}}, "in_rev-vdW-DF2": {"apart": {"W(CH3)3*": "W to 4 W; C to 1 W (×2); H to 1 W (×2)", "W(CH3)2*": "W to 4 W; C to 1 W (×2); H to 1 W (×2)", "CH3*": "C to 3 W"}, "along_the_path": {"before": {"eV_against_the_top_on_the_structures_mesh": -0.09, "parting_W1–C10_Å": 2.41, "bonded": "W to 4 W; C to 1 W (×2); H to 1 W"}, "top": {"eV_against_the_top_on_the_structures_mesh": 0.0, "parting_W1–C10_Å": 2.71, "bonded": "W to 4 W; C to 1 W (×2); H to 1 W"}, "after": {"eV_against_the_top_on_the_structures_mesh": -0.58, "parting_W1–C10_Å": 3.93, "bonded": "W to 4 W; C to 1 W; H to 1 W; C to 3 W"}}, "at_the_top": {"bonds_to_the_slab_Å": {"W1–W(s)": [2.55, 2.61, 2.81, 2.95], "C6–W(s)": [2.39], "H9–W(s)": [2.01], "C10–W(s)": [2.24]}, "own_bonds_Å": {"W1–C2": 2.19, "W1–C6": 2.17, "C6–H9": 1.17}, "bader_charge_e": -0.58, "bader_charges_e": {"W1": 0.75, "C2": -0.4, "C6": -0.48, "C10": -0.43}, "work_function_eV": {"clean": 5.02, "with_it": 4.62}, "d_band_centre_of_the_bonded_atoms_when_clean_eV": 0.0, "largest_move_of_a_slab_atom_Å": 0.19, "wavenumbers_cm-1": "108i 58 88 112 122 144 161 168 228 343 353 366 425 447 482 514 570 602 627 638 747 1141 1219 1233 1292 1314 1350 1374 1389 1447 2255 2621 2668 2898 2901 2968 2970 2997 3012", "structure_Å": "W1 0.00 0.00 2.01; C2 0.63 0.34 4.07; H3 1.71 0.15 4.16; H4 0.45 1.38 4.38; H5 0.11 -0.33 4.78; C6 -1.70 1.22 2.55; H7 -1.34 2.08 3.14; H8 -2.20 0.49 3.22; H9 -2.63 1.68 2.01; C10 1.93 -1.89 2.19; H11 2.81 -1.48 2.73; H12 1.05 -1.75 2.88; H13 2.01 -3.01 2.28; W(s) 1.68 -1.18 0.08; W(s) 0.83 1.40 0.04; W(s) -1.08 -1.28 0.00; W(s) -1.90 1.33 0.17"}}, "run_times": ["a search for a fragment's poses with the learned potential PET-MAD (77 atoms): 521 s on 16 vCPUs (Intel Xeon).", "a search for a step's saddles with the learned potential PET-MAD (77 atoms): 961 s on 16 vCPUs (AMD EPYC).", "rev-vdW-DF2 search for a saddle and its ends in our DFT code, with the learned potential PET-MAD choosing the steps, 2 runs (77 atoms): 1,147 to 3,522 s each on 16 vCPUs (AMD EPYC, Intel Xeon).", "rev-vdW-DF2 relaxation of a slab in our DFT code (64 atoms): 78 s on 16 vCPUs (Intel Xeon).", "rev-vdW-DF2 single point on a slab in our DFT code, with a search for lower electronic states, 3 runs (64 to 77 atoms): 122 to 504 s each on 16 vCPUs (AMD EPYC, Intel Xeon).", "r²SCAN+rVV10 single point on a slab in our DFT code, with a search for lower electronic states, 2 runs (64 to 77 atoms): 151 to 219 s each on 16 vCPUs (AMD EPYC).", "optB88-vdW single point on a slab in our DFT code, with a search for lower electronic states, 2 runs (64 to 77 atoms): 45 to 154 s each on 16 vCPUs (AMD EPYC, Intel Xeon).", "RPBE single point on a slab in our DFT code, with a search for lower electronic states, 2 runs (64 to 77 atoms): 29 to 49 s each on 16 vCPUs (AMD EPYC).", "searches for saddles and their ends with a learned potential, and not DFT (77 atoms): 11 s on one shared H100.", "rev-vdW-DF2 force constants of an adsorbate by finite differences in our DFT code, 3 runs (77 atoms): 923 to 1,415 s each on 16 vCPUs (AMD EPYC, Intel Xeon)."]}